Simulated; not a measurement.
{"formula": "CoRh5", "space_group": "Pmmm", "property": "Bader charges", "method": {"name": "r²SCAN, with Bader's analysis of the density", "program": "our DFT code", "known_error": "In our tests on over 100 crystals, our DFT code's and VASP's mean charges of an element differed by 0.01 e in the median, and by about 0.3 e at most, in perchlorates, where our DFT code's match a calculation with all the electrons."}, "notes": ["Sites are numbered by element in the order of the structure's list, and are given only where an element's atoms differ by 0.05 e or more.", "A Bader charge is not an oxidation state: in a salt it's usually smaller, and in an alloy it also counts how the atoms share the space.", "Our own script averages the atoms' charges, and gives any maximum of the density on a bond between two like atoms of a non-metal or metalloid to those atoms.", "Electrons between the atoms, as in an electride, count as an atom's unless the density has a maximum there.", "The remaining notes are on the crystal's structure and ground state.", "r²SCAN puts the magnetic metals Cr, Fe and Co too low in energy beside many of their compounds, so one that has been made can seem unstable, most of all where that element is among its competing phases.", "r²SCAN can give a metal moments that are too large, or that the real one lacks, and can choose the wrong order."], "caution": "The crystal's structure or ground state is in some doubt; see the notes after the results.", "structure": {"cell": {"a": 2.671, "b": 3.75, "c": 8.006}, "sites": [["Co", "1a", 0, 0, 0], ["Rh", "1h", 0.5, 0.5, 0.5], ["Rh", "2q", 0, 0, 0.3292], ["Rh", "2t", 0.5, 0.5, 0.16]], "relaxed_in": "r²SCAN", "starting_structure": "a calculated one from the Alexandria database"}, "values": {"mean_charges_e": {"Co": 0.41, "Rh": -0.08}, "charges_of_unlike_sites_e": {"Rh1": -0.02, "Rh2": -0.04, "Rh3": -0.15}, "mean_basin_volumes_Å3": {"Co": 10.4, "Rh": 14.0}}, "ground_state": {"method": "r²SCAN", "program": "our DFT code", "energy_above_hull_meV_per_atom": 40, "magnetic_order": "antiferromagnetic"}, "notes_on_the_results": {"notes": ["The remaining notes are on the crystal's structure and ground state.", "Another structure of this formula, one from Alexandria in space group P-3m1, lies 5 meV per atom below the crystal."]}, "run_times": {"this_property": ["Our DFT code, r²SCAN single point with Bader charges (12 atoms, 560 k-points, spin-polarised): 42 s on 16 vCPUs (AMD EPYC)."]}}